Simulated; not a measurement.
{"formula": "Ba2CaSnSe4", "space_group": "P2/m", "property": "Seebeck coefficient against doping and temperature", "of": {"carriers": "holes"}, "method": {"name": "Boltzmann equation at a constant relaxation time, on r²SCAN's bands with spin–orbit coupling and without rVV10", "program": "The DFT code and BoltzTraP2 26.3.1", "known_error": "In our only tests with gaps over 1 eV in r²SCAN, on three oxides and TiCoSb, whose gaps reach 2.2 eV, it fell short of all 14 measured coefficients, typically by a third."}, "notes": ["BoltzTraP2 interpolated the bands from 571 k-points that symmetry leaves distinct, and misses further points near the edges by about 1 meV.", "Each mass is that of one parabolic band with as many holes and the same conductivity or Seebeck coefficient.", "The values without an axis are for grains of all orientations side by side. In so low a symmetry the axes are the conductivity's principal ones, which are found anew at each doping and temperature.", "While one sign of carrier conducts, the coefficient depends on how the relaxation time changes with energy, and not on its length. The second set of values has scattering in proportion to the density of states, which in doped crystals missed measurements by more, nearly always falling short, and sometimes had the wrong sign.", "The highest power factor is sought among the dopings of 10¹⁷ to 10²¹ per cm³ that give the coefficient the carriers' own sign, and leave the Fermi level within 0.5 eV of the gap.", "Doping only moves the Fermi level in the static crystal's bands, which is crude at 10²¹ per cm³. Phonon drag and polarons are left out, and whether the crystal can be so doped or so heated isn't calculated.", "The remaining notes are on the crystal's structure and ground state.", "The gap in r²SCAN+rVV10 is typically 20 to 30% too narrow, by our tests."], "caution": "Some of these results are doubtful; see the notes after them.", "structure": {"cell": {"a": 7.681, "b": 4.445, "c": 7.739, "beta": 109.38}, "sites": [["Ba", "1a", 0, 0, 0], ["Ba", "1f", 0, 0.5, 0.5], ["Ca", "1e", 0.5, 0.5, 0], ["Sn", "1g", 0.5, 0, 0.5], ["Se", "2m", 0.2748, 0, 0.7617], ["Se", "2n", 0.2724, 0.5, 0.2532]], "relaxed_in": "r²SCAN+rVV10", "starting_structure": "a calculated one from the Alexandria database"}, "values": {"net_doping_per_cm3": [1e+18, 1e+19, 1e+20, 1e+21], "seebeck_coefficient_microvolt_per_K": {"300 K": [527, 334, 179, 86], "600 K": [680, 482, 293, 129], "900 K": [734, 536, 340, 151]}, "seebeck_coefficient_with_scattering_by_density_of_states_microvolt_per_K": {"300 K": [430, 236, 68, 12], "600 K": [556, 359, 172, 52], "900 K": [643, 445, 253, 108]}, "seebeck_coefficient_by_axis_microvolt_per_K": {"best conducting": {"300 K": [519, 325, 166, 76], "600 K": [665, 468, 279, 120], "900 K": [724, 526, 330, 144]}, "second": {"300 K": [539, 347, 196, 93], "600 K": [695, 498, 307, 134], "900 K": [743, 544, 347, 154]}, "third": {"300 K": [530, 337, 184, 91], "600 K": [688, 490, 301, 136], "900 K": [742, 544, 347, 158]}}, "conductivity_over_relaxation_time_1e18_per_ohm_m_s": {"300 K": [0.042, 0.41, 3.7, 26], "600 K": [0.029, 0.29, 2.7, 21], "900 K": [0.022, 0.21, 2.1, 18]}, "conductivity_over_relaxation_time_by_axis_1e18_per_ohm_m_s": {"best conducting": {"300 K": [0.064, 0.63, 5.5, 33], "600 K": [0.04, 0.39, 3.7, 27], "900 K": [0.028, 0.28, 2.7, 22]}, "second": {"300 K": [0.033, 0.33, 3.1, 26], "600 K": [0.026, 0.26, 2.5, 21], "900 K": [0.021, 0.21, 2.0, 18]}, "third": {"300 K": [0.028, 0.28, 2.6, 19], "600 K": [0.021, 0.21, 2.0, 16], "900 K": [0.016, 0.16, 1.6, 14]}}, "undoped_seebeck_coefficient_microvolt_per_K": {"900 K": -496}, "undoped_seebeck_coefficient_with_scattering_by_density_of_states_microvolt_per_K": {"900 K": -775}, "undoped_seebeck_coefficient_by_axis_microvolt_per_K": {"best conducting": {"900 K": -582}, "second": {"900 K": -360}, "third": {"900 K": -554}}, "undoped_conductivity_over_relaxation_time_1e18_per_ohm_m_s": {"900 K": 0.00023}, "undoped_conductivity_over_relaxation_time_by_axis_1e18_per_ohm_m_s": {"best conducting": {"900 K": 0.00025}, "second": {"900 K": 0.00024}, "third": {"900 K": 0.00019}}, "undoped_carriers_of_each_sign_per_cm3": {"900 K": 2900000000000000.0}, "fermi_level_below_the_valence_band_top_eV": {"300 K": [-0.09, -0.03, 0.05, 0.16], "600 K": [-0.26, -0.14, -0.02, 0.14], "900 K": [-0.47, -0.29, -0.11, 0.1]}, "conductivity_mass_in_electron_masses": {"300 K": [0.68, 0.69, 0.76, 1.1], "600 K": [0.98, 0.98, 1.0, 1.3], "900 K": [1.3, 1.3, 1.3, 1.6]}, "seebeck_mass_in_electron_masses": {"300 K": [1.3, 1.3, 1.7, 3.0], "600 K": [2.1, 2.1, 2.2, 2.5], "900 K": [2.2, 2.2, 2.2, 2.1]}, "highest_power_factor_over_relaxation_time_1e10_W_per_m_K2_s": {"300 K": 20, "600 K": 38, "900 K": 42}, "doping_at_that_power_factor_per_cm3": {"300 K": 7e+20, "600 K": 6e+20, "900 K": 7e+20}, "seebeck_coefficient_at_that_power_factor_microvolt_per_K": {"300 K": 104, "600 K": 160, "900 K": 185}, "gap_of_these_bands_eV": 1.75}, "ground_state": {"method": "r²SCAN+rVV10", "program": "dft", "energy_above_hull_meV_per_atom": 75, "magnetic_order": "none"}, "notes_on_the_results": {"notes": ["The bands have a gap of 1.75 eV, against a gap of 1.76 eV without spin–orbit coupling.", "Within 0.3 eV of their top, the valence bands have maxima at the zone-boundary point k = (0.5, 0.5, 0) (one valley), at the zone-boundary point k = (0, 0, 0.5) (one valley), at a point near k = (0.25, 0.23, −0.25) (4 valleys, 0.09 eV lower), at the zone-boundary point k = (0.5, 0, 0) (one valley, 0.11 eV lower) and further off at other points. Here k is in the reciprocal axes of the conventional cell. Valleys with a barrier of under 15 meV between them count as one.", "The undoped values hang on the gap, and the coefficient above all on the assumption that electrons and holes have the same relaxation time. At 900 K they hold only for a perfect crystal, since a real one's defects can outnumber so few carriers. At 900 K the coefficient can be tens of μV/K off, since the sums count no state over 18 kT from the Fermi level. At 300 and 600 K the gap is too wide for the sums to give them."]}, "run_times": {"this_property": ["r²SCAN single point, 2 runs (8 atoms): 8 s (36 k-points) and 13 s (144 k-points) on 4 vCPUs (AMD EPYC).", "r²SCAN single point with band energies, 2 runs (8 atoms, 36 k-points): 13 s (bands at 52 k-points) and 22 s (bands at 95 k-points) on 4 vCPUs (AMD EPYC).", "r²SCAN+SOC single point with band energies, 3 runs (8 atoms, 36 k-points): from 33 s (bands at 46 k-points) to 84 s (bands at 296 k-points) on 16 vCPUs, summing to 2.9 min.", "BoltzTraP2, band interpolation and Boltzmann transport (8 atoms, 6 bands, 571 irreducible k-points): 5 s on 4 vCPUs (Intel Xeon).", "BoltzTraP2, band interpolation and search for valleys (8 atoms, 6 bands, 571 irreducible k-points): 3 s on 4 vCPUs (Intel Xeon).", "Together these used 50 vCPU-minutes."]}}